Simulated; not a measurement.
{"formula": "BaMoF5", "space_group": "P2_12_12_1", "property": "Bader charges", "method": {"name": "r²SCAN+U (U = 2.7 eV on Mo), with Bader's analysis of the density", "program": "our DFT code", "known_error": "In our tests on over 100 crystals, our DFT code's and VASP's mean charges of an element differed by 0.01 e in the median, and by about 0.3 e at most, in perchlorates, where our DFT code's match a calculation with all the electrons."}, "notes": ["A Bader charge is not an oxidation state: in a salt it's usually smaller, and in an alloy it also counts how the atoms share the space.", "Our own script averages the atoms' charges, and gives any maximum of the density on a bond between two like atoms of a non-metal or metalloid to those atoms.", "The remaining notes are on the crystal's structure and ground state.", "The gap in r²SCAN+U may be too narrow, but a U on Mo or W can also open a gap in a crystal that is really a metal.", "r²SCAN+U can choose the wrong magnetic order, or give one to a crystal that really has none."], "caution": "The crystal's structure or ground state is in some doubt; see the notes after the results.", "values": {"mean_charges_e": {"Ba": 1.76, "Mo": 2.15, "F": -0.78}, "mean_basin_volumes_Å3": {"Ba": 23.4, "Mo": 12.4, "F": 13.6}}, "structure": {"cell": {"a": 4.803, "b": 6.114, "c": 14.131}, "sites": [["Ba", "4a", 0.3481, 0.1476, 0.1608], ["Mo", "4a", 0.0323, 0.1299, 0.411], ["F", "4a", 0.1415, 0.8829, 0.0094], ["F", "4a", -0.1271, 0.8825, 0.4907], ["F", "4a", 0.3167, 0.6312, 0.1705], ["F", "4a", 0.3113, 0.1094, 0.825], ["F", "4a", 0.3088, 0.6203, 0.8287]], "relaxed_in": "r²SCAN+U (U = 2.7 eV on Mo)", "starting_structure": "a guess, made by putting other elements into another crystal's structure, and relaxing or resizing it with learned potentials"}, "ground_state": {"method": "r²SCAN+U", "program": "our DFT code", "energy_above_hull_meV_per_atom": 0, "magnetic_order": "ferromagnetic", "kind_of_order_is_decided_in_this_method": false}, "notes_on_the_results": {"notes": ["The remaining notes are on the crystal's structure and ground state.", "The crystal's relaxation moved far from the starting structure.", "The magnetic order is undecided, since the lowest states are too close to rank with confidence.", "The gap depends on the order: in r²SCAN+U and on the same k-points, another state, with opposed spins and no net moment, has a gap that is 0.22 eV wider."]}, "run_times": {"this_property": ["Our DFT code, r²SCAN+U single point with Bader charges (28 atoms, 96 k-points, spin-polarised): 87 s on 16 vCPUs (Intel Xeon)."]}}